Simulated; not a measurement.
{"formula": "C18H22N4O6", "space_group": "P-1", "property": "orbital make-up of the electronic states", "method": {"name": "r²SCAN+rVV10, with Löwdin's projections of the states", "program": "our DFT code", "known_error": "In our tests on 61 crystals, our DFT code and VASP agreed within 0.05 eV on a centre and 1 point on a share nine times in ten, but another choice of orbitals often changes a share by 10 to 60% of itself, and typically moves a centre by 0.1 eV, or by 0.3 for an early metal's d and 0.7 for a metal's p."}, "notes": ["Our DFT code projects the states on free atoms' orbitals, made orthogonal by Löwdin's method, and our own script averages over energy, so counts and shares are approximate.", "A shell's centre is the mean energy of the middle 80% of its filled states, over all its element's atoms, and its marks are the means around their 10% and 90% points. Its count includes its share of the bonds, so a formally empty shell has one too.", "What a shell has below the lowest energy that is counted, as in the 2s bands of N, O and F, is left out, so its count can be short.", "Energies are from the valence-band top, and states are counted down to −12 eV. A shell may have gaps between its marks, so its centre is a mean and needn't be a level. Weight in a distant band can pull a mark far out, and the centre too.", "The shares of the highest filled and the lowest empty state are means over any states that are degenerate with them. Those within 0.3 eV can differ, since a flatter band nearby can outweigh that state.", "The rest of the states lies in shells that aren't named, such as most elements' outer s, or in no orbital, as between the atoms.", "The remaining notes are on the crystal's structure and ground state.", "In a crystal of molecules, the gap in r²SCAN+rVV10 was typically 35 to 45% narrower than by G₀W₀ in our tests."], "structure": {"cell": {"a": 4.988, "b": 5.277, "c": 16.575, "alpha": 100.09, "beta": 92.16, "gamma": 92.05}, "sites": [["C", "2i", 0.0336, 0.2426, 0.0797], ["C", "2i", 0.0769, 0.0766, 0.1423], ["C", "2i", 0.0791, 0.4853, 0.4611], ["C", "2i", 0.0949, 0.905, 0.7929], ["C", "2i", 0.117, 0.7773, 0.2606], ["C", "2i", 0.2446, 0.2476, 0.4523], ["C", "2i", 0.2804, 0.9009, 0.1391], ["C", "2i", 0.3002, 0.7489, 0.1991], ["C", "2i", 0.4343, 0.2166, 0.3833], ["H", "2i", 0.06, 0.5259, 0.5924], ["H", "2i", 0.1125, 0.0732, 0.4426], ["H", "2i", 0.1288, 0.6606, 0.3082], ["H", "2i", 0.2104, 0.6569, 0.4624], ["H", "2i", 0.2178, 0.4145, -0.0047], ["H", "2i", 0.2525, 0.7673, 0.7861], ["H", "2i", 0.2835, 0.0024, 0.6624], ["H", "2i", 0.3604, 0.2395, 0.5091], ["H", "2i", 0.432, 0.2545, 0.0532], ["H", "2i", 0.4189, 0.8801, 0.0897], ["H", "2i", 0.4545, 0.6098, 0.1991], ["O", "2i", 0.1904, 0.6667, 0.9302], ["O", "2i", 0.4073, 0.9782, 0.6139], ["O", "2i", 0.4426, 0.3508, 0.3303], ["N", "2i", 0.0752, 0.051, 0.7353], ["N", "2i", 0.2414, 0.2873, 0.0349]], "relaxed_in": "r²SCAN+rVV10", "starting_structure": "a measured one from the Crystallography Open Database"}, "values": {"filled_shells": {"C 2p": {"electrons_per_atom": 2.7, "centre_eV": -4.8, "lower_mark_eV": -9.5, "upper_mark_eV": -1.4}, "H 1s": {"electrons_per_atom": 0.7, "centre_eV": -5.58, "lower_mark_eV": -10.0, "upper_mark_eV": -1.9}, "O 2p": {"electrons_per_atom": 4.7, "centre_eV": -3.11, "lower_mark_eV": -7.3, "upper_mark_eV": -0.4}, "N 2p": {"electrons_per_atom": 3.9, "centre_eV": -4.79, "lower_mark_eV": -10.0, "upper_mark_eV": -0.9}}, "shares_within_0.3_eV_of_the_valence_band_top_percent": {"O 2p": 82, "C 2p": 12, "H 1s": 2, "N 2p": 1, "the rest": 3}, "shares_within_0.3_eV_of_the_conduction_band_bottom_percent": {"C 2p": 73, "N 2p": 14, "O 2p": 7, "H 1s": 1, "the rest": 4}, "shares_of_the_highest_filled_state_percent": {"O 2p": 82, "C 2p": 13, "H 1s": 2, "N 2p": 1, "the rest": 3}, "shares_of_the_lowest_empty_state_percent": {"C 2p": 69, "N 2p": 20, "O 2p": 5, "H 1s": 1, "the rest": 5}}, "ground_state": {"method": "r²SCAN+rVV10", "program": "our DFT code", "energy_above_hull_meV_per_atom": 150, "magnetic_order": "none"}, "notes_on_the_results": {"notes": ["The remaining notes are on the crystal's structure and ground state.", "Its volume ends 7% smaller than in the measured structure from which it began. The calculation leaves out thermal and zero-point expansion."]}, "run_times": {"this_property": ["Our DFT code, r²SCAN+rVV10 single point with density of states (50 atoms, 75 k-points, 484-point k-mesh for the density of states): 2.1 min on 16 vCPUs (Intel Xeon)."]}}